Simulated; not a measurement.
{"formula": "SrLa5Al3", "space_group": "P6_3/mcm", "property": "electric field gradients and quadrupole couplings", "method": {"name": "r²SCAN", "program": "dft", "known_error": "In our tests on 74 crystals, 83 quadrupole couplings of various elements lay typically 10% from the measured ones, and within 25% four times in five, though small ones can be far off."}, "notes": ["The gradients are for atoms at rest. Vzz is the tensor's principal value of largest size. A coupling is the size of eQVzz/h, for the isotope's tabulated quadrupole moment Q (Stone, IAEA, INDC(NDS)-0833, 2021). A site's number counts its element's sites in the structure's order."], "caution": "Some of these results are doubtful; see the notes after them.", "values": {"sites": {"Sr": {"Vzz_1e21_V_per_m2": 2.69, "asymmetry": 0.0, "isotope": "87Sr", "quadrupole_coupling_size_MHz": 19.9, "highest_NQR_line_MHz": 3.31}, "La1": {"Vzz_1e21_V_per_m2": 4.44, "asymmetry": 0.0, "isotope": "139La", "quadrupole_coupling_size_MHz": 22.1, "highest_NQR_line_MHz": 4.74}, "La2": {"Vzz_1e21_V_per_m2": -8.73, "asymmetry": 0.5, "isotope": "139La", "quadrupole_coupling_size_MHz": 43.5, "highest_NQR_line_MHz": 9.07}, "Al": {"Vzz_1e21_V_per_m2": -0.49, "asymmetry": 0.65, "Vzz_axis": "at right angles to c (towards a neighbouring La)", "isotope": "27Al", "quadrupole_coupling_size_MHz": 1.74, "highest_NQR_line_MHz": 0.488}}}, "structure": {"cell": {"a": 9.549, "c": 7.121}, "sites": [["Sr", "2b", 0, 0, 0], ["La", "4d", "1/3", "2/3", 0], ["La", "6g", 0.3387, 0, 0.25], ["Al", "6g", 0.669, 0, 0.25]], "relaxed_in": "r²SCAN", "starting_structure": "a guess, made by putting other elements into a known structure and scaling its cell"}, "ground_state": {"method": "r²SCAN", "program": "dft", "energy_above_hull_meV_per_atom": 58, "magnetic_order": "none"}, "notes_on_the_results": {"notes": ["By Löwdin's projections, Al's p orbital along the axis of Vzz holds 0.81 electrons, and the two across it 0.78 each on average. These counts move charge from anions to cations, so they compare only between sites with like neighbours, and to about 0.03 electron. In our tests an imbalance of under 0.2 electron followed the gradient poorly.", "At Sr, La1 and La2, a coarser mesh of k-points may change the gradient by up to a quarter, or by 0.04 × 10²¹ V/m² where it is small."]}, "run_times": {"this_property": ["r²SCAN single point with electric field gradients, 2 runs (18 atoms): 11 s (189 k-points) and 14 s (441 k-points) on 16 vCPUs (AMD EPYC).", "r²SCAN single point (18 atoms, 189 k-points): 18 s on 16 vCPUs (AMD EPYC).", "Together these used 11 vCPU-minutes."]}}